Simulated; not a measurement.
{"formula": "Y4NiGe8", "space_group": "Pmm2", "property": "Bader charges", "method": {"name": "r²SCAN, with Bader's analysis of the density", "program": "our DFT code", "known_error": "In our tests on over 100 crystals, our DFT code's and VASP's mean charges of an element differed by 0.01 e in the median, and by about 0.3 e at most, in perchlorates, where our DFT code's match a calculation with all the electrons."}, "notes": ["Sites are numbered by element in the order of the structure's list, and are given only where an element's atoms differ by 0.05 e or more.", "A Bader charge is not an oxidation state: in a salt it's usually smaller, and in an alloy it also counts how the atoms share the space.", "Our own script averages the atoms' charges, and gives any maximum of the density on a bond between two like atoms of a non-metal or metalloid to those atoms.", "Electrons between the atoms, as in an electride, count as an atom's unless the density has a maximum there."], "structure": {"cell": {"a": 3.96, "b": 4.056, "c": 16.387}, "sites": [["Y", "1a", 0, 0, 0], ["Y", "1b", 0, 0.5, 0.4991], ["Y", "1c", 0.5, 0, 0.2126], ["Y", "1d", 0.5, 0.5, 0.7112], ["Ni", "1a", 0, 0, 0.791], ["Ge", "1a", 0, 0, 0.3596], ["Ge", "1a", 0, 0, 0.6497], ["Ge", "1b", 0, 0.5, 0.1579], ["Ge", "1b", 0, 0.5, 0.8651], ["Ge", "1c", 0.5, 0, 0.554], ["Ge", "1c", 0.5, 0, 0.8646], ["Ge", "1d", 0.5, 0.5, 0.0609], ["Ge", "1d", 0.5, 0.5, 0.3524]], "relaxed_in": "r²SCAN", "starting_structure": "a calculated one from the Alexandria database"}, "values": {"mean_charges_e": {"Y": 1.66, "Ni": -0.58, "Ge": -0.76}, "charges_of_unlike_sites_e": {"Y1": 1.65, "Y2": 1.63, "Y3": 1.64, "Y4": 1.7, "Ge1": -0.65, "Ge2": -0.95, "Ge3": -0.94, "Ge4": -0.47, "Ge5": -0.92, "Ge6": -0.46, "Ge7": -0.98, "Ge8": -0.67}, "mean_basin_volumes_Å3": {"Y": 15.6, "Ni": 14.3, "Ge": 23.3}}, "ground_state": {"method": "r²SCAN", "program": "our DFT code", "energy_above_hull_meV_per_atom": 16, "magnetic_order": "none"}, "run_times": {"this_property": ["Our DFT code, r²SCAN single point with Bader charges (13 atoms, 324 k-points): 24 s on 16 vCPUs (AMD EPYC)."]}}